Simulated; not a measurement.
{"formula": "La5Sn3C", "space_group": "P6_3/mcm", "property": "a calculation that gave no result", "of": {"calculation": "magnetocrystalline anisotropy", "settings": {"functional": "r2SCAN", "self-consistent": false}}, "method": {"name": "magnetocrystalline anisotropy, for the crystal as relaxed in r²SCAN", "program": "dft"}, "caution": "The crystal's structure or ground state is in some doubt; see the notes after the results.", "structure": {"cell": {"a": 9.503, "c": 7.036}, "sites": [["La", "4d", "1/3", "2/3", 0], ["La", "6g", 0.2126, 0, 0.25], ["Sn", "6g", 0.5858, 0, 0.25], ["C", "2b", 0, 0, 0]], "relaxed_in": "r²SCAN", "starting_structure": "a calculated one from the Materials Project"}, "ground_state": {"method": "r²SCAN", "program": "dft", "energy_above_hull_meV_per_atom": 47, "magnetic_order": "ferromagnetic"}, "notes_on_the_results": {"notes": ["The anisotropy is not settled, since the spins' response to spin–orbit coupling could not be solved.", "The remaining notes are on the crystal's structure and ground state.", "DFT often gives a metal weak moments that the real one lacks, so this one's may not be real."]}, "run_times": {"this_calculation": ["r²SCAN single point with force-theorem magnetic anisotropy, stopped by an error (18 atoms, 96 k-points, spin-polarised): 82 s on 16 vCPUs (AMD EPYC)."]}}